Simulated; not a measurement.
{"formula": "SrZrF6", "space_group": "Cmme", "property": "point defect", "of": {"defect": "O on F's site", "site": ["F", "8m", 0, 0.0764, 0.1543]}, "method": {"name": "HSE06 supercell at one k-point, with the atoms held where r²SCAN left them after a search in PBEsol, and corrected for its size", "program": "VASP 6.6.1, with our DFT code for the band gap and the permittivities, and pydefect 0.10.1 for the correction"}, "notes": ["The remaining notes are on the crystal's structure and ground state.", "The gap of a halide in r²SCAN is typically 25 to 35% too narrow, by our tests."], "caution": "Some of these results are doubtful; see the notes after them.", "structure": {"cell": {"a": 7.55, "b": 10.946, "c": 5.332}, "sites": [["Sr", "4g", 0, 0.25, 0.4531], ["Zr", "4a", 0.25, 0, 0], ["F", "8m", 0, 0.0764, 0.1543], ["F", "16o", 0.1888, 0.1281, 0.7385]], "relaxed_in": "r²SCAN", "starting_structure": "a calculated one from the Materials Project"}, "values": {"host_band_gap_eV": 8.72, "stable_charges": [3, 2, 1, 0, -1], "transition_levels": [{"charges": "+3/+2", "above_valence_band_eV": 0.46, "below_conduction_band_eV": 8.26}, {"charges": "+2/+1", "above_valence_band_eV": 1.52, "below_conduction_band_eV": 7.2}, {"charges": "+1/0", "above_valence_band_eV": 2.1, "below_conduction_band_eV": 6.62}, {"charges": "0/-1", "above_valence_band_eV": 3.59, "below_conduction_band_eV": 5.13}]}, "ground_state": {"method": "r²SCAN", "program": "our DFT code", "energy_above_hull_meV_per_atom": 0, "magnetic_order": "none"}, "notes_on_the_results": {"notes": ["Charges from +3 to −1 were calculated, in a supercell of 96 atoms whose images lie 10.7 Å apart. There, at one mean-value k-point, away from Γ, VASP relaxed 20 defect structures with PBEsol, and then, with r²SCAN, the best at each charge that the defect held. A relaxation stops, often at its first step in the second functional, once it is predicted to gain under 4 meV more in the first or 8 meV in the second, and that gain is counted. One that runs out of steps may have up to 50 meV left. The size correction (after Kumagai and Oba) uses a static permittivity of 8.4 to 14.4 by axis. Of two sites it is on the one that is lowest at a charge of −1, by 0.45 eV in PBEsol. Its other charges were started only there, and on another site its levels may differ.", "VASP then ran HSE06 on five of the defect's structures and on the perfect cell, with the atoms held. Those are the states that were stable in r²SCAN or might become so, and the hybrid hasn't tested any other charge. The valence-band top is the perfect cell's highest level, moved by r²SCAN's step from its k-point to the true top, and the gap of 8.7 eV is HSE06's by our DFT code.", "As the Fermi level rises through the gap, the defect's charge goes from +3 to +2, then +1, then 0, then −1. (+3/+2) lies 0.46 eV above the valence-band top and 8.26 eV below the conduction-band bottom. (+2/+1) lies 1.52 eV above the valence-band top and 7.20 eV below the conduction-band bottom. (+1/0) lies 2.10 eV above the valence-band top and 6.62 eV below the conduction-band bottom. (0/−1) lies 3.59 eV above the valence-band top and 5.13 eV below the conduction-band bottom.", "Counting from the valence-band top, the study from r²SCAN's energies, in the same gap, has (+3/+2) at 1.00 eV; (+2/+1) at 1.54 eV; (+1/0) at 1.96 eV; (0/−1) at 3.52 eV.", "At a charge of −1, it has 2 Zr at 2.03 Å, 5 F at 2.38 to 2.76 Å and 1 Sr at 2.43 Å, where F had 2 Zr at 2.22 Å, 5 F at 2.35 to 2.70 Å and 1 Sr at 2.48 Å. At a charge of 0, with one unpaired electron and 88% of the atoms' spin on one O, it has 2 Zr at 2.23 Å, 7 F at 2.38 to 2.72 Å and 1 Sr at 2.54 Å, where F had 2 Zr at 2.22 Å, 7 F at 2.35 to 2.71 Å and 1 Sr at 2.48 Å. At a charge of +1, it has 2 F at 1.50 to 2.87 Å, 1 Zr at 2.13 Å and 1 Sr at 2.61 Å, where F had 2 Zr at 2.22 Å, 5 F at 2.35 to 2.70 Å and 1 Sr at 2.48 Å (of which 1 Zr is now 3.18 Å away and 3 F are now 2.66 to 3.55 Å away), and lies 1.0 Å off the site. At a charge of +2, with one unpaired electron and 81% of the atoms' spin on one O, it has 2 F at 1.44 to 2.53 Å, where F had 2 Zr at 2.22 Å, 5 F at 2.35 to 2.70 Å and 1 Sr at 2.48 Å (of which 1 Sr is now 2.91 Å away, 2 Zr are now 3.25 to 3.45 Å away and 4 F are now 2.84 to 4.72 Å away), and lies 2.0 Å off the site, and one F atom has moved 1.8 Å towards the defect's site. At a charge of +3, it has 4 F at 1.62 to 1.92 Å, where F had 2 Zr at 2.22 Å, 5 F at 2.35 to 2.70 Å and 1 Sr at 2.48 Å (of which 1 Sr is now 2.98 Å away, 2 Zr are now 3.38 Å away and 5 F are now 2.58 to 4.77 Å away), and lies 2.0 Å off the site, and one F atom has moved 1.9 Å towards the defect's site.", "At a charge of +2, HSE06 leaves a force of 1.2 eV/Å, net of any in the perfect cell, on an atom, so that state might gain up to some tenths of an eV by relaxing.", "At a charge of +2 and +3 it has moved so far that it is really an interstitial beside a vacancy. Only the nearest neighbours are listed, so longer bonds may be left out.", "In r²SCAN another spin lay about as low at a charge of +1. The hybrid wasn't run with that spin, so such a charge may be more stable than it seems here.", "In the study in r²SCAN, the last hole at a charge of +3, +2 and +1 is bound hardly more deeply, if at all, than one that traps itself in the perfect crystal, which gains 1.87 eV with its self-interaction avoided. So it may belong or pass to the host, and those charges may not be stable. HSE06 often makes so wide a gap too narrow, by a few tenths of an eV or, in the widest, by over 2 eV, so levels may lie further from one edge or both than is given, and one just inside the true gap may be missed."], "on_the_method": {"known_error": "Only two deep acceptors' levels were checked, which were 0.06 and 0.13 eV deeper than measured."}}, "run_times": {"this_property": ["Our DFT code, r²SCAN single point (16 atoms, 54 k-points): 13 s on 4 vCPUs (Intel Xeon).", "Our DFT code, HSE06 single point with band energies (16 atoms, 36 k-points, bands at 1 k-point): 53 s on 16 vCPUs (Intel Xeon).", "Our DFT code, r²SCAN single point with band energies (16 atoms, 90 k-points, bands at 4 k-points): 15 s on 4 vCPUs (Intel Xeon).", "Our DFT code, r²SCAN DFPT Γ-point phonons, permittivity and Born charges with their ground state (16 atoms, 54 k-points, further k-points of its own for the field's response): 24 s on 16 vCPUs (AMD EPYC).", "pydefect, finite-size charge corrections, 26 runs: 2 to 3 s each on 4 vCPUs, summing to 57 s.", "Its runs, timed or not, include those on the perfect crystal, and the semilocal search for the defect's structures."]}}